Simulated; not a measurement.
{"formula": "CsGaAsH", "space_group": "P3m1", "property": "spin–orbit splittings at the band edges", "method": {"name": "r²SCAN with spin–orbit coupling", "program": "dft", "known_error": "In our tests on 11 semiconductors with no atom heavier than tellurium, r²SCAN's split-off energies were typically 5% under the measured ones (in Carrier and Wei, arXiv:cond-mat/0403409), while its gaps are usually too narrow, and its spin splittings have had only one test against measurement (Sakano et al., arXiv:1205.3005)."}, "notes": ["The bands, and so the gap, were made self-consistent with spin–orbit coupling, with no atom moved.", "The remaining notes are on the crystal's structure and ground state.", "The gap in r²SCAN+rVV10 is typically 20 to 30% too narrow, by our tests."], "values": {"r²SCAN_gap_without_the_coupling_eV": 1.38, "r²SCAN_gap_with_the_coupling_eV": 1.28, "valence_top_at": "A", "conduction_bottom_at": "A", "valence_split_off_energy_eV": 0.25, "valence_spin_splitting_meV": 0, "valence_spin_splitting_coefficient_α_eV_Å": "under 0.05", "conduction_spin_splitting_meV": 0, "conduction_spin_splitting_coefficient_α_eV_Å": 0.16}, "structure": {"cell": {"a": 4.12, "c": 6.543}, "sites": [["Cs", "1a", 0, 0, 0], ["Ga", "1b", "1/3", "2/3", 0.4609], ["As", "1c", "2/3", "1/3", 0.5793], ["H", "1b", "1/3", "2/3", 0.2141]], "relaxed_in": "r²SCAN+rVV10", "starting_structure": "a calculated one from the Alexandria database"}, "ground_state": {"method": "r²SCAN+rVV10", "program": "dft", "energy_above_hull_meV_per_atom": 0, "magnetic_order": "none"}, "notes_on_the_results": {"notes": ["Without the coupling, the valence edge at A has three levels within 11 meV. With it, the second pair of levels there lies 39 meV lower than the first, and the third 267 meV lower. That fits one threefold level which the crystal field has split, with a split-off energy of 248 meV, though the levels' orbitals weren't examined.", "Without the coupling, the conduction edge isn't a threefold level that lies clear of the other bands, so it gets no split-off energy.", "Spins at the valence edge: the band's two branches lie within 1 meV of each other. Near A they have no splitting that is linear in k, or one with a coefficient under 0.05 eV Å.", "Spins at the conduction edge: the band's two branches lie within 1 meV of each other. Near A they part by 2αk, with a linear coefficient α of 0.16 eV Å across [0 0 1] and next to nothing along it. The spins circle round the point at right angles to k, in Rashba's pattern. Their component along any one axis makes up at most 50% of their squared length, with each direction of k weighted by its splitting squared. Rashba's pattern makes up 100% of the spins' squared length, with the same weights."]}, "run_times": {"this_property": ["r²SCAN single point, 2 runs (4 atoms): 3 s (144 k-points) and 4 s (450 k-points) on 4 vCPUs (AMD EPYC).", "r²SCAN single point with band energies, 2 runs (4 atoms, 144 k-points): 3 s (bands at 15 k-points) and 5 s (bands at 103 k-points) on 4 vCPUs (AMD EPYC).", "r²SCAN+SOC single point with band energies (4 atoms, 144 k-points, with a search for the band edges over many further k-points): 4 s on 16 vCPUs (AMD EPYC).", "Together these used 2.1 vCPU-minutes."]}}